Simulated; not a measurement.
{"formula": "KCr5Se8", "space_group": "C2/m", "property": "magnetic ground state among collinear orders", "method": {"name": "r²SCAN", "program": "dft", "known_error": "On insulators without a U in our tests, it told rightly whether a magnet has a net moment or is an antiferromagnet in 124 of 135, missed measured ordered moments by 0.4 μB on average, and gave an order to 9 of 22 that really have none. Its competing phases and elements may have used one too. Put on one zero, their energies agreed within 0.13 meV per atom in nine of ten, but about one magnetic run in fifty ended in another state."}, "notes": ["The moments are spins alone, and a site's is that within a sphere whose radius is about 0.4 of its atom's shortest bond.", "A label such as Cr1 counts that element's sites, in the structure's order."], "caution": "Some of these results are doubtful; see the notes after them.", "structure": {"cell": {"a": 18.958, "b": 3.677, "c": 9.103, "beta": 105.41}, "sites": [["K", "2a", 0, 0, 0], ["Cr", "2d", 0, 0.5, 0.5], ["Cr", "4i", 0.1579, 0, 0.4745], ["Cr", "4i", 0.2045, 0, 0.8343], ["Se", "4i", 0.0761, 0, 0.6509], ["Se", "4i", 0.2619, 0, 0.3442], ["Se", "4i", 0.3298, 0, 0.0115], ["Se", "4i", 0.4162, 0, 0.677]], "relaxed_in": "r²SCAN", "starting_structure": "a calculated one from the Materials Project"}, "values": {"magnetic_order": "ferromagnetic", "kind_of_order_is_decided_in_this_method": true, "net_moment_μB_per_formula_unit": 15.0, "magnetisation_T": 0.57, "site_moments_μB": {"Cr1": 2.9, "Cr2": 2.94, "Cr3": 2.94, "Se1": -0.11, "Se2": -0.09, "Se3": -0.15, "Se4": -0.12}, "list_of_orders": [{"order": "parallel spins", "energy_meV_per_magnetic_atom": 0}, {"order": "spins opposed in all of the Cr2–Cr3 pairs at 3.16 Å, none of the Cr3–Cr3 pairs at 3.56 Å, none of the Cr1–Cr2 pairs at 3.57 Å, all of the Cr2–Cr2 pairs at 3.87 Å, all of the Cr1–Cr3 pairs at 4.63 Å and all of the Cr2–Cr3 pairs at 4.85 Å", "energy_meV_per_magnetic_atom": 7.4}, {"order": "spins opposed in none of the Cr2–Cr3 pairs at 3.16 Å, none of the Cr3–Cr3 pairs at 3.56 Å, none of the Cr1–Cr2 pairs at 3.57 Å, all of the Cr2–Cr2 pairs at 3.87 Å, none of the Cr1–Cr3 pairs at 4.63 Å and none of the Cr2–Cr3 pairs at 4.85 Å", "energy_meV_per_magnetic_atom": 9.2}]}, "ground_state": {"method": "r²SCAN", "program": "dft", "energy_above_hull_meV_per_atom": 0}, "notes_on_the_results": {"notes": ["By their coarse meshes of k-points, the list's energies can be several meV off.", "This is the lowest state found from 28 collinear starts. The list's distances and energies, per Cr, are from rougher runs with fewer k-points, on the structure relaxed from parallel spins. With the two compared states relaxed and with the full k-points, the best other state lies 3.5 meV per Cr higher. The gap depends on the magnetic order: on the k-points of the final runs in r²SCAN, an order with opposed spins at +3.5 meV per Cr has a gap about 0.3 eV wider than the given order's. The list leaves out further states, from +12.8 up.", "Without a U, the gap in r²SCAN of a compound with moments on an open d shell can be several times too narrow."]}}